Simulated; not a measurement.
{"formula": "AgBC4N4", "space_group": "P-43m", "property": "Pockels effect", "method": {"name": "r²SCAN perturbation theory for χ⁽²⁾, the Raman tensors, the Born charges and the vibrations at Γ, in a clamped cell at 0 K and at low optical frequency", "program": "The DFT code, with our own scripts for combining those by Veithen, Gonze and Ghosez's formula", "known_error": "In our tests on ten bulk crystals with gaps over 1.5 eV in r²SCAN, a main entry was typically 16% from the measured one and 0.6 to 1.3 times it, but three or four times off against films of AlN and GaN, and other entries were rougher."}, "notes": ["r is in Voigt's notation, with x, y and z along a, b and c. Symmetry gives the entries that aren't listed, and all change sign in the inverted crystal.", "Each largest value is over all polarisations of the light and directions of the field. The field's sense, which isn't given, is the one that makes r positive, and its parts' signs follow that.", "A field E changes the refractive index n by −n³rE/2.", "The CN groups are held in one orientation here. In a real crystal such groups often turn or are disordered, which can average their share of the effect away.", "A direction in square brackets is a lattice vector's.", "The remaining notes are on the crystal's structure and ground state.", "The gap in r²SCAN is typically 20 to 30% too narrow, by our tests."], "values": {"largest_r_pm_per_V": 0.41, "largest_n3r_pm_per_V": 1.57, "largest_n3r_over_the_permittivity_along_the_field_pm_per_V": 0.5, "of_the_largest_r": {"light_polarised": "along [111]", "field": "along [111]", "electrons_part_pm_per_V": 4.29, "ions_part_pm_per_V": -3.87, "clamped_permittivity_along_the_field": 3.12, "vibrations_that_give_most": [{"frequency_cm-1": 87, "part_pm_per_V": -4.2, "kinetic_energy": "45% on Ag, 43% on N and 11% on C"}]}, "r_pm_per_V": {"r41": 0.36}, "electrons_parts_pm_per_V": {"r41": 3.71}, "ions_parts_pm_per_V": {"r41": -3.35}, "refractive_index": 1.561}, "structure": {"cell": {"a": 5.744}, "sites": [["Ag", "1a", 0, 0, 0], ["B", "1b", 0.5, 0.5, 0.5], ["C", "4e", 0.3408, 0.3408, 0.3408], ["N", "4e", 0.2251, 0.2251, 0.2251]], "relaxed_in": "r²SCAN", "starting_structure": "a calculated one from the Materials Project"}, "ground_state": {"method": "r²SCAN", "program": "dft", "energy_above_hull_meV_per_atom": 585, "magnetic_order": "none"}, "notes_on_the_results": {"notes": ["The electrons' response keeps r²SCAN's own gap, which is about 4.7 eV on its k-mesh, though a mesh can miss the band edges. The cell is clamped, as above its acoustic resonances, so the part that a piezoelectric strain adds is left out.", "An assumed error of 0.06 eV/Å² in the force constants could change the largest r by about 0.42 pm/V.", "The product n³r is largest for about the same light and field as r.", "The ratio of n³r to the clamped permittivity along the field is largest for about the same light and field as r."]}, "run_times": {"this_property": ["r²SCAN DFPT Raman tensors and χ⁽²⁾ with their ground state (10 atoms, 3×3×3 k-mesh, further k-points of its own for the field's response): 20 s on 16 vCPUs (AMD EPYC).", "r²SCAN DFPT Γ-point phonons, permittivity and Born charges with their ground state (10 atoms, 54 k-points, further k-points of its own for the field's response): 56 s on 4 vCPUs (Intel Xeon Platinum 8488C).", "Together these used 9.1 vCPU-minutes."]}}